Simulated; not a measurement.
{"material": "amorphous SiO₂/largely crystalline HfO₂ with an oxide layer of P", "family": "dipole layers between amorphous silica and largely crystalline hafnia", "design": {"dopant": "P", "codopant": null, "share": 50}, "added_cations_1e14_per_cm2": {"P": 7.26}, "method": "Learned potentials made this structure. NEP89 quenched the two films, and PET-MAD relaxed them, and then, with every mass set to 25 u, melted the middle of the stack at 5000 K, held it at 3200 K for 4.5 ps, cooled it to 1400 K in 9 ps and then to 100 K, and relaxed it. r²SCAN at 500 eV (PAW, Γ point, dipole correction) then relaxed it for up to 12 steps, towards 0.12 eV/Å. Atoms tagged 0 stayed where the potentials put them, and those tagged 2 moved as one body. The undoped stacks' and crystalline oxides' values were calculated beforehand in the DFT code, with the same PAW files. A threshold shift is the vacuum step of a blank, which is the same stack with a layer of HfO₂, less this stack's. In trials with P alone, no chain of bonds joined the silica to the hafnia in 3 of 16 cells. The shift of such a cell is that of two separate faces with the oxide between them, and not of a bonded gate stack.", "check_against_measurements": "This method missed its check: for six elements, differences between mean shifts were 0.32 V off, where 0.25 was allowed and predicting no change gives 0.44. That supports a large change's direction, and not its size. The other quantities are unchecked. No measured shift was compared for P.", "limits": "There is no silicon channel, gate metal or fixed charge, and the layer was put at the interface by hand. The potentials have no explicit long-range electrostatics. PET-MAD's energies favour large dipoles more than r²SCAN's do, so it probably exaggerates differences between layers. The slab's free faces can set its gap. The melt's height is fixed by an assumed volume for each oxide, which the added thickness mostly repeats.", "note": "This is one small glass. Its step scatters from glass to glass by 0.6 to 1.2 V, depending on the layer, so only the mean of many is a prediction. A state's shares are as the DFT code divides it among the atoms, and another division would give other shares.", "zero_of_the_shifts": "The blank only adds HfO₂ to HfO₂, which should shift nothing, yet its vacuum step lies 0.26 ± 0.05 V from that of the stack with no layer, for an unknown cause. So the zero of these shifts is unsure by about that much, and those from the blank were mostly more negative than the measured ones.", "threshold_shift_of_all_cells_V": {"mean": -0.386, "standard_error": 0.126, "cells": 123, "mean_from_the_stack_with_no_layer": -0.117}, "r2SCAN": {"vacuum_step_hafnia_less_silica_eV": 1.306, "slab_gap_eV": 3.253, "highest_filled_state_shares": {"Si": 0.0, "O": 0.96, "Hf": 0.04, "P": 0.0}, "lowest_empty_state_shares": {"Si": 0.3, "O": 0.68, "Hf": 0.0, "P": 0.02}, "threshold_shift_V": -2.846, "largest_force_left_eV_per_angstrom": 0.195, "dopants": {"P": {"effective_coordination_number": 3.76, "oxygen_bond_angstrom": 1.529, "share_of_its_oxygens_on_Si": 0.17, "share_of_its_oxygens_on_Hf": 0.69}}, "Si_O_Si_bridges": 44, "oxygens_on_one_Si": 7, "O_O_bonds": 0}, "structure_from_the_learned_potentials": {"cell_angstrom": [10.5, 10.5, 31.0], "elements": "Si O Si O O O O Si Si Si O Si Si O O O O O Si O O O Si Si O O Si O O Si Si O Si O O O O O Si O O Si O O O O O Si Si O O O O Si Si O O O O O O Si Si O O O O Si O Si O O O Hf Hf O Hf Hf O Hf Hf O O O O O O O O O Hf Hf Hf O O O O O O O Hf Hf Hf Hf O O O O Hf O O O Hf O O Hf O O O O O Hf O O O O O Hf O O O O Hf O Hf Hf Hf Hf O O O O O Hf O O O P O O O P O O O P O O O O P P O O P O P P O O O O", "tags": "1111100100001101100111010101011000010011100001010010110000011100101110112221112112112111112221111212111212121111121222121121221211121111121112211111111111111111111111111111", "positions_angstrom": [[6.435, 6.952, 9.851], [10.086, 10.476, 12.821], [2.819, 4.811, 12.213], [5.202, 9.892, 14.116], [7.051, 0.386, 9.919], [4.228, 0.771, 6.278], [3.615, 0.023, 8.633], [9.865, 5.439, 9.938], [8.544, 1.323, 6.394], [1.654, 8.799, 6.899], [7.317, 7.693, 6.376], [6.32, 3.353, 6.431], [0.243, 6.225, 12.927], [6.77, 3.159, 10.79], [10.498, 6.438, 8.82], [7.088, 6.226, 11.196], [9.035, 4.228, 9.57], [3.289, 8.769, 6.73], [4.272, 9.977, 7.248], [6.682, 8.432, 10.505], [0.192, 2.391, 11.545], [2.193, 9.535, 16.283], [1.027, 1.058, 6.11], [5.75, 2.998, 9.485], [3.034, 5.487, 8.296], [4.872, 1.718, 9.99], [7.544, 6.204, 7.018], [0.3, 7.83, 13.173], [8.376, 9.32, 8.259], [5.676, 0.526, 10.713], [6.915, 2.622, 12.304], [3.107, 3.1, 7.405], [0.102, 6.146, 7.24], [7.594, 2.522, 5.846], [7.888, 10.376, 5.979], [8.382, 1.988, 12.479], [9.104, 5.886, 6.711], [1.35, 9.315, 8.44], [1.522, 2.6, 10.645], [9.537, 0.368, 10.392], [1.663, 5.48, 13.101], [2.081, 4.222, 7.94], [1.308, 1.248, 7.715], [0.946, 4.78, 6.932], [2.177, 1.953, 5.332], [2.546, 3.326, 11.664], [8.712, 1.345, 8.039], [7.058, 7.71, 11.964], [7.343, 9.203, 6.979], [6.665, 4.953, 6.438], [6.0, 1.19, 12.309], [1.139, 9.95, 5.852], [5.934, 7.65, 13.054], [3.946, 5.635, 9.596], [8.544, 0.18, 9.163], [5.803, 9.532, 7.37], [6.145, 2.661, 7.909], [0.892, 7.412, 6.59], [7.179, 6.339, 8.597], [10.259, 5.976, 11.387], [1.421, 3.634, 9.356], [9.659, 1.186, 11.822], [2.012, 0.276, 8.827], [4.918, 3.121, 5.594], [3.082, 5.769, 10.947], [10.025, 1.533, 5.75], [1.903, 1.078, 10.212], [9.658, 8.983, 13.297], [4.901, 4.342, 9.597], [3.613, 2.255, 6.105], [4.861, 6.94, 9.506], [8.415, 8.42, 12.434], [2.176, 9.619, 23.819], [9.182, 7.947, 24.95], [0.442, 5.511, 23.341], [5.666, 5.542, 19.711], [9.2, 2.603, 22.506], [2.384, 0.563, 17.547], [9.191, 4.521, 23.847], [3.923, 4.312, 20.058], [5.736, 7.107, 20.993], [7.432, 6.702, 25.078], [0.455, 6.028, 21.353], [7.175, 1.008, 22.451], [5.68, 1.555, 24.524], [1.268, 8.059, 19.085], [9.421, 6.593, 19.28], [2.731, 9.636, 20.944], [7.728, 3.68, 18.384], [5.638, 3.035, 20.552], [3.923, 0.22, 24.357], [7.424, 0.219, 24.368], [5.679, 7.956, 24.943], [9.231, 1.152, 21.038], [3.933, 3.769, 22.187], [9.231, 3.776, 20.646], [1.063, 0.589, 18.976], [3.934, 9.142, 25.66], [7.825, 0.232, 16.131], [9.182, 1.551, 24.54], [0.655, 4.291, 20.188], [0.391, 10.403, 20.689], [7.76, 2.013, 17.393], [3.942, 5.514, 23.34], [7.223, 8.477, 21.03], [2.181, 1.555, 24.522], [3.892, 6.162, 21.427], [2.171, 7.048, 23.143], [10.419, 7.399, 17.785], [3.917, 1.31, 22.606], [9.208, 9.409, 20.045], [7.542, 5.995, 21.356], [2.268, 2.592, 22.755], [5.692, 4.528, 23.837], [2.283, 5.54, 19.66], [0.421, 0.217, 24.367], [5.672, 7.048, 23.137], [3.932, 6.7, 25.08], [9.093, 8.83, 17.235], [0.428, 9.137, 25.668], [0.466, 8.536, 21.557], [7.507, 0.018, 20.605], [7.421, 9.14, 25.668], [4.31, 8.18, 19.917], [2.191, 4.525, 23.838], [0.432, 6.696, 25.086], [7.409, 3.561, 22.332], [7.447, 5.512, 23.339], [0.497, 3.581, 22.315], [0.346, 4.005, 18.183], [3.805, 10.411, 18.792], [5.681, 9.62, 23.808], [5.267, 7.857, 14.908], [2.238, 3.055, 20.487], [7.259, 4.199, 20.162], [9.192, 7.578, 21.008], [5.606, 2.58, 22.717], [2.178, 7.951, 24.948], [4.289, 3.628, 15.271], [6.112, 2.653, 16.47], [0.75, 1.013, 22.456], [9.185, 7.044, 23.142], [9.176, 9.615, 23.822], [2.077, 7.406, 20.794], [4.187, 4.742, 13.087], [1.666, 2.356, 16.798], [7.263, 0.864, 18.879], [4.055, 9.723, 20.133], [3.974, 1.506, 16.616], [8.258, 4.087, 15.468], [4.685, 10.0, 11.56], [2.732, 8.085, 16.027], [0.26, 4.045, 15.686], [7.026, 8.372, 15.814], [1.611, 7.151, 16.457], [0.369, 3.097, 16.969], [5.643, 5.7, 14.864], [6.267, 3.539, 13.524], [9.549, 6.132, 16.361], [9.695, 5.501, 13.941], [4.627, 0.224, 13.016], [8.237, 9.293, 16.052], [3.512, 1.13, 13.232], [9.224, 9.097, 14.839], [5.159, 4.428, 14.243], [5.292, 10.297, 20.777], [9.442, 4.954, 15.419], [4.639, 2.852, 16.711], [9.739, 2.09, 16.959], [3.186, 7.907, 14.545], [4.215, 3.678, 17.912], [4.126, 7.918, 16.696]]}, "structure_after_r2SCAN": {"cell_angstrom": [10.5, 10.5, 31.0], "elements": "Si O Si O O O O Si Si Si O Si Si O O O O O Si O O O Si Si O O Si O O Si Si O Si O O O O O Si O O Si O O O O O Si Si O O O O Si Si O O O O O O Si Si O O O O Si O Si O O O Hf Hf O Hf Hf O Hf Hf O O O O O O O O O Hf Hf Hf O O O O O O O Hf Hf Hf Hf O O O O Hf O O O Hf O O Hf O O O O O Hf O O O O O Hf O O O O Hf O Hf Hf Hf Hf O O O O O Hf O O O P O O O P O O O P O O O O P P O O P O P P O O O O", "tags": "1111100100001101100111010101011000010011100001010010110000011100101110112221112112112111112221111212111212121111121222121121221211121111121112211111111111111111111111111111", "positions_angstrom": [[6.464, 6.95, 9.865], [10.376, 10.413, 12.68], [3.087, 4.75, 12.193], [5.422, 9.949, 14.144], [7.094, 0.397, 9.952], [4.228, 0.771, 6.278], [3.615, 0.023, 8.633], [10.034, 5.367, 9.955], [8.544, 1.323, 6.394], [1.654, 8.799, 6.899], [7.317, 7.693, 6.376], [6.32, 3.353, 6.431], [0.629, 6.179, 12.866], [6.895, 3.129, 10.7], [10.498, 6.438, 8.82], [7.16, 6.233, 11.186], [9.112, 4.219, 9.602], [3.289, 8.769, 6.73], [4.272, 9.977, 7.248], [6.823, 8.432, 10.427], [0.313, 2.402, 11.548], [2.604, 9.452, 15.897], [1.027, 1.058, 6.11], [5.8, 3.006, 9.48], [3.034, 5.487, 8.296], [4.905, 1.739, 9.986], [7.544, 6.204, 7.018], [0.733, 7.796, 12.978], [8.376, 9.32, 8.259], [5.732, 0.595, 10.763], [7.121, 2.602, 12.212], [3.107, 3.1, 7.405], [0.102, 6.146, 7.24], [7.594, 2.522, 5.846], [7.888, 10.376, 5.979], [8.52, 1.851, 12.382], [9.104, 5.886, 6.711], [1.35, 9.315, 8.44], [1.639, 2.608, 10.66], [9.635, 0.374, 10.306], [2.017, 5.42, 13.162], [2.081, 4.222, 7.94], [1.308, 1.248, 7.715], [0.946, 4.78, 6.932], [2.177, 1.953, 5.332], [2.739, 3.278, 11.629], [8.712, 1.345, 8.039], [7.464, 7.754, 11.809], [7.343, 9.203, 6.979], [6.665, 4.953, 6.438], [6.046, 1.308, 12.297], [1.139, 9.95, 5.852], [6.676, 7.959, 13.127], [4.001, 5.645, 9.558], [8.544, 0.18, 9.163], [5.803, 9.532, 7.37], [6.145, 2.661, 7.909], [0.892, 7.412, 6.59], [7.179, 6.339, 8.597], [10.66, 5.801, 11.344], [1.465, 3.649, 9.374], [9.838, 1.134, 11.756], [2.012, 0.276, 8.827], [4.918, 3.121, 5.594], [3.178, 5.733, 10.924], [10.025, 1.533, 5.75], [1.96, 1.082, 10.204], [10.003, 8.862, 12.995], [4.987, 4.375, 9.554], [3.613, 2.255, 6.105], [4.893, 6.972, 9.501], [8.989, 8.274, 11.861], [3.022, 9.586, 23.425], [10.028, 7.915, 24.555], [1.288, 5.478, 22.947], [6.502, 5.502, 19.332], [10.048, 2.574, 22.124], [3.054, 0.482, 17.117], [10.037, 4.489, 23.452], [4.768, 4.275, 19.733], [6.568, 7.083, 20.6], [8.278, 6.67, 24.683], [1.256, 6.001, 20.948], [7.982, 0.957, 22.035], [6.526, 1.523, 24.129], [1.961, 7.939, 18.674], [10.057, 6.554, 18.952], [3.552, 9.56, 20.469], [8.542, 3.69, 17.993], [6.5, 3.0, 20.16], [4.769, 0.187, 23.962], [8.27, 0.187, 23.974], [6.525, 7.923, 24.548], [10.046, 1.094, 20.658], [4.785, 3.734, 21.806], [10.076, 3.726, 20.255], [1.836, 0.589, 18.581], [4.78, 9.109, 25.265], [8.459, 0.288, 15.623], [10.028, 1.519, 24.145], [1.509, 4.219, 19.83], [1.197, 10.367, 20.309], [8.492, 2.081, 16.946], [4.788, 5.482, 22.945], [8.032, 8.488, 20.669], [3.027, 1.523, 24.127], [4.731, 6.145, 21.033], [3.017, 7.016, 22.748], [10.964, 7.438, 17.496], [4.769, 1.27, 22.211], [10.034, 9.359, 19.602], [8.367, 5.985, 20.978], [3.117, 2.549, 22.368], [6.538, 4.495, 23.442], [3.106, 5.48, 19.311], [1.267, 0.185, 23.972], [6.519, 7.015, 22.743], [4.778, 6.668, 24.686], [9.69, 8.894, 16.812], [1.274, 9.105, 25.274], [1.29, 8.516, 21.171], [8.319, 0.006, 20.164], [8.268, 9.108, 25.274], [5.171, 8.12, 19.463], [3.037, 4.493, 23.444], [1.278, 6.664, 24.692], [8.26, 3.528, 21.944], [8.293, 5.479, 22.945], [1.343, 3.551, 21.929], [1.211, 3.877, 17.835], [4.515, 10.232, 18.25], [6.527, 9.588, 23.413], [5.741, 7.889, 14.87], [3.085, 2.987, 20.131], [8.109, 4.184, 19.787], [9.987, 7.572, 20.674], [6.461, 2.534, 22.33], [3.024, 7.918, 24.554], [4.763, 3.643, 15.086], [6.742, 2.728, 16.132], [1.592, 0.979, 22.052], [10.031, 7.012, 22.747], [10.022, 9.582, 23.428], [2.874, 7.344, 20.398], [4.553, 4.686, 12.888], [2.389, 2.285, 16.264], [8.12, 0.867, 18.422], [4.859, 9.648, 19.624], [4.698, 1.43, 16.292], [8.888, 3.837, 15.266], [4.832, 9.992, 11.594], [3.115, 7.996, 15.663], [0.868, 4.051, 15.391], [7.341, 8.535, 15.923], [1.961, 7.063, 15.972], [1.117, 3.016, 16.599], [6.026, 5.78, 14.615], [6.703, 3.658, 13.379], [9.984, 5.976, 16.272], [10.027, 5.523, 13.842], [4.708, 0.168, 13.064], [8.67, 9.313, 15.764], [3.523, 0.98, 13.252], [9.27, 8.753, 14.407], [5.548, 4.481, 14.058], [6.079, 10.319, 20.203], [9.966, 4.847, 15.285], [5.282, 2.8, 16.448], [10.495, 2.005, 16.624], [3.693, 7.841, 14.226], [4.86, 3.584, 17.658], [4.426, 7.796, 16.476]]}, "run_times": ["melt and quench of 2 cells with the learned potential PET-MAD, 64 runs (172 atoms): 2,562 to 6,478 s each on 4 vCPUs (AMD EPYC, Intel Xeon).", "r²SCAN relaxation, 127 runs (172 atoms): 106 to 929 s each on 16 vCPUs (AMD EPYC, Intel Xeon).", "HSE06 single point, 4 runs (172 atoms): 365 to 768 s each on 16 vCPUs (AMD EPYC, Intel Xeon)."]}